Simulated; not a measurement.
{"formula": "V2O3(SeO4)2", "space_group": "C2/c", "property": "band gap", "method": {"name": "HSE06, without phonons or spin–orbit coupling, but for the values that name the coupling", "program": "dft", "known_error": "In our tests on 25 oxides of early transition metals to which it gave 2 to 4 eV, HSE06 missed the measured gap, mostly an edge of absorption, by 0.4 eV on average, and was usually too wide."}, "notes": ["Coordinates of k are in the reciprocal axes of the conventional cell."], "values": {"band_gap_eV": 3.74, "gap_type": "direct", "valence_top_at": "zone-boundary point k = (1, 0, 0)", "conduction_bottom_at": "zone-boundary point k = (1, 0, 0)", "least_direct_gap_eV": 3.74, "band_gap_with_spin_orbit_eV": 3.74}, "structure": {"cell": {"a": 15.398, "b": 5.567, "c": 9.815, "beta": 111.54}, "sites": [["V", "8f", 0.1214, 0.0863, 0.2933], ["Se", "8f", 0.1467, 0.3647, 0.5995], ["O", "4e", 0, 0.1123, 0.25], ["O", "8f", 0.0909, 0.4059, 0.1254], ["O", "8f", 0.0956, 0.1095, 0.6181], ["O", "8f", 0.1474, 0.3634, 0.4306], ["O", "8f", 0.1514, 0.1157, 0.9113], ["O", "8f", 0.2445, 0.151, 0.2805]], "relaxed_in": "r²SCAN", "starting_structure": "a calculated one from the Materials Project"}, "ground_state": {"method": "r²SCAN", "program": "dft", "energy_above_hull_meV_per_atom": 28, "band_gap_eV": 2.45, "magnetic_order": "none"}, "notes_on_the_results": {"notes": ["Spin–orbit coupling doesn't change the gap in r²SCAN on this structure, and so is taken not to change HSE06's."]}, "run_times": {"this_property": ["HSE06 single point with band energies (30 atoms, 30 k-points, bands at 2 k-points): 47 s on 16 vCPUs (AMD EPYC).", "r²SCAN+SOC single point with band energies (30 atoms, 30 k-points, with a search for the band edges over many further k-points): 27 s on 16 vCPUs (AMD EPYC).", "Together these used 20 vCPU-minutes.", "Of these, the runs added for a study of the band edges with spin–orbit coupling (methods run: r²SCAN+SOC) used 7.2 vCPU-minutes.", "A calculation may also rest on runs that weren't added for it."]}}